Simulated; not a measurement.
{"formula": "CuAu6Al3", "space_group": "P2_1/m", "property": "Mössbauer parameters", "of": {"nucleus": "197Au"}, "method": {"name": "r²SCAN", "program": "dft", "known_error": "Those of linear gold(I) were 11 to 38% too small, and those of square-planar gold(III) up to 1.9 mm/s off, most of all where the measured one is near zero."}, "notes": ["Spin–orbit coupling is left out, which can move the gradients at and beside Au. In our tests it moved some heavy elements' by next to nothing, and Bi's in Bi₂Se₃ by over half.", "Where the asymmetry is near 1, the signs and Vzz's axis say little.", "The line was fitted to shifts from −1.47 to +2.45 mm/s, so one outside that range may be further off."], "caution": "Some of these results are doubtful; see the notes after them.", "structure": {"cell": {"a": 8.964, "b": 4.201, "c": 10.195, "beta": 115.81}, "sites": [["Cu", "2e", 0.1647, 0.25, 0.46], ["Au", "2e", 0.0103, 0.25, 0.666], ["Au", "2e", 0.1259, 0.25, 0.0224], ["Au", "2e", 0.4555, 0.25, 0.6903], ["Au", "2e", 0.6494, 0.25, 0.545], ["Au", "2e", 0.6575, 0.25, 0.9839], ["Au", "2e", 0.7802, 0.25, 0.3349], ["Al", "2e", 0.3236, 0.25, 0.8674], ["Al", "2e", 0.3444, 0.25, 0.2894], ["Al", "2e", 0.9696, 0.25, 0.1789]], "relaxed_in": "r²SCAN", "starting_structure": "a calculated one from the Alexandria database"}, "values": {"sites": {"Au1": {"isomer_shift_mm_per_s": null, "quadrupole_splitting_mm_per_s": 1.91, "Vzz_1e21_V_per_m2": 16.6, "asymmetry": 0.75, "Vzz_axis": "along c"}, "Au2": {"isomer_shift_mm_per_s": null, "quadrupole_splitting_mm_per_s": -0.99, "Vzz_1e21_V_per_m2": -8.94, "asymmetry": 0.55, "Vzz_axis": "towards a neighbouring Al"}, "Au3": {"isomer_shift_mm_per_s": null, "quadrupole_splitting_mm_per_s": -1.41, "Vzz_1e21_V_per_m2": -11.7, "asymmetry": 0.91, "Vzz_axis": "along its bonds to Al and Au"}, "Au4": {"isomer_shift_mm_per_s": null, "quadrupole_splitting_mm_per_s": -1.94, "Vzz_1e21_V_per_m2": -18.0, "asymmetry": 0.34, "Vzz_axis": "towards a neighbouring Au"}, "Au5": {"isomer_shift_mm_per_s": null, "quadrupole_splitting_mm_per_s": -1.47, "Vzz_1e21_V_per_m2": -12.8, "asymmetry": 0.7, "Vzz_axis": "towards a neighbouring Al"}, "Au6": {"isomer_shift_mm_per_s": null, "quadrupole_splitting_mm_per_s": 1.43, "Vzz_1e21_V_per_m2": 13.4, "asymmetry": 0.12, "Vzz_axis": "towards a neighbouring Au"}}}, "ground_state": {"method": "r²SCAN", "program": "dft", "energy_above_hull_meV_per_atom": 64, "magnetic_order": "none"}, "notes_on_the_results": {"notes": ["The parameters are for atoms at rest. Velocities are for the γ ray of 77.3 keV. The splitting has the sign of eQVzz, for the ground level's tabulated quadrupole moment Q of +547 mb (Stone, IAEA, INDC(NDS)-0833, 2021). A site's number counts its element's sites in the structure's order.", "At Au1 the isomer shift comes out as +3.31 mm/s.", "At Au2 the isomer shift comes out as +3.30 mm/s.", "At Au2, a coarser mesh of k-points changes the quadrupole splitting by 0.06 mm/s.", "At Au3 the isomer shift comes out as +2.61 mm/s.", "At Au4 the isomer shift comes out as +1.96 mm/s.", "At Au5 the isomer shift comes out as +4.09 mm/s.", "At Au6 the isomer shift comes out as +1.06 mm/s.", "By Löwdin's projections in the DFT code, Au1's d orbitals hold 9.67 electrons, and dxy + dx²−y² − (dxz + dyz)/2 − dz² is −0.05, with z along the axis of Vzz; Au4's d orbitals hold 9.68 electrons, and dxy + dx²−y² − (dxz + dyz)/2 − dz² is 0.00, with z along the axis of Vzz; Au6's d orbitals hold 9.70 electrons, and dxy + dx²−y² − (dxz + dyz)/2 − dz² is −0.04, with z along the axis of Vzz. These counts move charge from anions to cations, so they compare only between sites with like neighbours, and to about 0.03 electron. A positive imbalance makes Vzz more positive, but uneven p orbitals, which aren't counted, often outweigh it.", "The isomer shift is against a source in Pt, from the density at the nucleus by a straight line that is fitted to the measured shifts of 12 sites. It misses those by nearly a fifth of their range, so the shift isn't given as a value."]}, "run_times": {"this_property": ["r²SCAN single point with electric field gradients (20 atoms, 572 k-points): 2.8 min on 16 vCPUs (Intel Xeon).", "r²SCAN single point with electric field gradients on a coarser k-mesh as a check (20 atoms, 240 k-points): 4.1 min on 4 vCPUs (Intel Xeon).", "r²SCAN single point (20 atoms, 252 k-points): 83 s on 16 vCPUs (Intel Xeon).", "Together these used 84 vCPU-minutes."]}}